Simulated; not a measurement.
{"material": "amorphous Mg₀.₈Y₀.₂O₁.₁ on 4H-SiC", "family": "amorphous insulators on GaN and silicon carbide", "design": {"channel": "4H-SiC", "host": "Mg", "guest": "Y", "share": 0.2, "nitrogen": 0}, "what": "one periodic stack of amorphous Mg₀.₈Y₀.₂O₁.₁ and 4H-SiC(0001), with two interfaces", "formula": "Mg40Y10C120H24O67Si120", "method": "Quenched from the melt with the learned potential PET-MAD, and partly relaxed in r²SCAN with the channel's inner planes held. The barriers use this stack's line-up, HSE06 edges for the channel, and dielectric-dependent PBE0 edges for the vibrating glass. The channel is two mirrored halves, whose backs are capped with hydrogen and face each other across a gap.", "check_against_measurements": {"summary": "Barriers for holes were compared with 18 photoemission values from three groups, mostly of simple oxides on GaN. A change of insulator within one group's values was 0.63 eV off, against 1.03 eV for predicting no change, but among the metal oxides alone it was hardly better than predicting no change. Barriers for electrons failed the same check (1.6 eV off, no better than no change), and oxynitrides, the interface's own dipole and the other properties are unchecked.", "properties": {"barrier for holes": {"bar": "missed, with an error in a change of 0.63 eV, where 0.5 was allowed and predicting no change gives 1.03", "least_change_taken_as_resolved": "0.65 eV"}}, "failed": {"barrier for electrons": "an error in a change of 1.63 eV, against a bar of 0.50 and 1.60 for predicting no change"}}, "known_limit": "Against 12 measured cases on GaN and SiC, ten of this method's conduction edges were within about 0.8 eV, as often high as low. MgO's was about 3 eV too low, and that of an oxide of Al and Ti 1.5 eV too high. So a change in the barrier for electrons between insulators was no better than predicting none.", "caveats": ["By our own rule, a cell is partly crystallised if its cations' strongest Bragg peak is over half a perfect crystal's. Glassy ones have 0.15 to 0.4 of it, and some lie between.", "The hybrid's gaps of these glasses can miss those of real films by about 2 eV either way. Silica's is 9.9 eV against a measured 8.9 (Afanas'ev and Stesmans, 2000), and MgO's barriers on GaN are 2.3 eV for holes and 0.1 for electrons, against a measured 1.2 and 2.8 (Supardan and colleagues, 2019)."], "why_null": "On GaN, this method put the conduction edge about 3 eV too low for MgO, and 1.5 eV too high for an oxide of Al and Ti, so it gives no barrier for electrons for insulators like those.", "quench_ps": 13.8, "partly_crystallised": false, "strongest_bragg_peak_of_the_cations": 0.244, "barriers_ev": {"electrons": null, "holes": 2.518}, "r2scan_gap_at_one_k_point_ev": 2.146, "largest_force_left_ev_angstrom": 0.124, "structure_from_learned_potential": {"lattice_angstrom": [[9.228, 5.328, 0.0], [-9.228, 5.328, 0.0], [0.0, 0.0, 45.541]], "sites_fractional": [["Si", 0.0067, 0.5024, 0.602], ["Si", 0.1704, 0.8347, 0.6026], ["Si", 0.9992, 0.0046, 0.6014], ["Si", 0.1701, 0.3351, 0.6022], ["Si", 0.335, 0.6702, 0.6021], ["Si", 0.3314, 0.1632, 0.6021], ["Si", 0.501, 0.4977, 0.6023], ["Si", 0.6639, 0.8327, 0.5999], ["Si", 0.5021, 0.0024, 0.6019], ["Si", 0.6696, 0.3352, 0.6007], ["Si", 0.8322, 0.6662, 0.6019], ["Si", 0.8343, 0.1683, 0.6006], ["C", 0.1691, 0.6689, 0.5881], ["C", 0.3342, 0.9996, 0.588], ["C", 0.1678, 0.1681, 0.5881], ["C", 0.3366, 0.5025, 0.5887], ["C", 0.4993, 0.835, 0.5874], ["C", 0.5, 0.3323, 0.5883], ["C", 0.6661, 0.6651, 0.5881], ["C", 0.8319, 0.0004, 0.5872], ["C", 0.668, 0.1685, 0.5876], ["C", 0.8375, 0.5023, 0.5882], ["C", 0.001, 0.8348, 0.5894], ["C", 0.003, 0.3345, 0.5881], ["Si", 0.1672, 0.6673, 0.5465], ["Si", 0.3333, 0.9997, 0.5466], ["Si", 0.1669, 0.167, 0.5466], ["Si", 0.334, 0.5005, 0.5468], ["Si", 0.4993, 0.8336, 0.5462], ["Si", 0.4996, 0.333, 0.5465], ["Si", 0.6663, 0.6659, 0.5463], ["Si", 0.8331, 0.0002, 0.546], ["Si", 0.6666, 0.1668, 0.5462], ["Si", 0.8343, 0.5006, 0.5465], ["Si", 0.0003, 0.8335, 0.5469], ["Si", 0.0006, 0.3337, 0.5465], ["C", 0.1667, 0.5, 0.5328], ["C", 0.3333, 0.8333, 0.5328], ["C", 0.1667, 1.0, 0.5328], ["C", 0.3333, 0.3333, 0.5328], ["C", 0.5, 0.6667, 0.5328], ["C", 0.5, 0.1667, 0.5328], ["C", 0.6667, 0.5, 0.5328], ["C", 0.8333, 0.8333, 0.5328], ["C", 0.6667, 1.0, 0.5328], ["C", 0.8333, 0.3333, 0.5328], ["C", 0.0, 0.6667, 0.5328], ["C", 0.0, 0.1667, 0.5328], ["Si", 0.1667, 0.5, 0.4912], ["Si", 0.3333, 0.8333, 0.4912], ["Si", 0.1667, 1.0, 0.4912], ["Si", 0.3333, 0.3333, 0.4912], ["Si", 0.5, 0.6667, 0.4912], ["Si", 0.5, 0.1667, 0.4912], ["Si", 0.6667, 0.5, 0.4912], ["Si", 0.8333, 0.8333, 0.4912], ["Si", 0.6667, 1.0, 0.4912], ["Si", 0.8333, 0.3333, 0.4912], ["Si", 0.0, 0.6667, 0.4912], ["Si", 0.0, 0.1667, 0.4912], ["C", 0.1667, 0.6667, 0.4773], ["C", 0.3333, 0.0, 0.4773], ["C", 0.1667, 0.1667, 0.4773], ["C", 0.3333, 0.5, 0.4773], ["C", 0.5, 0.8333, 0.4773], ["C", 0.5, 0.3333, 0.4773], ["C", 0.6667, 0.6667, 0.4773], ["C", 0.8333, 0.0, 0.4773], ["C", 0.6667, 0.1667, 0.4773], ["C", 0.8333, 0.5, 0.4773], ["C", 0.0, 0.8333, 0.4773], ["C", 0.0, 0.3333, 0.4773], ["Si", 0.1667, 0.6667, 0.4359], ["Si", 0.3333, 0.0, 0.4359], ["Si", 0.1667, 0.1667, 0.4359], ["Si", 0.3333, 0.5, 0.4359], ["Si", 0.5, 0.8333, 0.4359], ["Si", 0.5, 0.3333, 0.4359], ["Si", 0.6667, 0.6667, 0.4359], ["Si", 0.8333, 0.0, 0.4359], ["Si", 0.6667, 0.1667, 0.4359], ["Si", 0.8333, 0.5, 0.4359], ["Si", 0.0, 0.8333, 0.4359], ["Si", 0.0, 0.3333, 0.4359], ["C", 1.0, 0.5, 0.4222], ["C", 0.1667, 0.8333, 0.4222], ["C", 0.0, 0.0, 0.4222], ["C", 0.1667, 0.3333, 0.4222], ["C", 0.3333, 0.6667, 0.4222], ["C", 0.3333, 0.1667, 0.4222], ["C", 0.5, 0.5, 0.4222], ["C", 0.6667, 0.8333, 0.4222], ["C", 0.5, 1.0, 0.4222], ["C", 0.6667, 0.3333, 0.4222], ["C", 0.8333, 0.6667, 0.4222], ["C", 0.8333, 0.1667, 0.4222], ["Si", 1.0, 0.5, 0.3806], ["Si", 0.1667, 0.8333, 0.3806], ["Si", 0.0, 0.0, 0.3806], ["Si", 0.1667, 0.3333, 0.3806], ["Si", 0.3333, 0.6667, 0.3806], ["Si", 0.3333, 0.1667, 0.3806], ["Si", 0.5, 0.5, 0.3806], ["Si", 0.6667, 0.8333, 0.3806], ["Si", 0.5, 1.0, 0.3806], ["Si", 0.6667, 0.3333, 0.3806], ["Si", 0.8333, 0.6667, 0.3806], ["Si", 0.8333, 0.1667, 0.3806], ["C", 0.1667, 0.6667, 0.3668], ["C", 0.3333, 0.0, 0.3668], ["C", 0.1667, 0.1667, 0.3668], ["C", 0.3333, 0.5, 0.3668], ["C", 0.5, 0.8333, 0.3668], ["C", 0.5, 0.3333, 0.3668], ["C", 0.6667, 0.6667, 0.3668], ["C", 0.8333, 0.0, 0.3668], ["C", 0.6667, 0.1667, 0.3668], ["C", 0.8333, 0.5, 0.3668], ["C", 0.0, 0.8333, 0.3668], ["C", 0.0, 0.3333, 0.3668], ["H", 0.1667, 0.6667, 0.3433], ["H", 0.3333, 0.0, 0.3433], ["H", 0.1667, 0.1667, 0.3433], ["H", 0.3333, 0.5, 0.3433], ["H", 0.5, 0.8333, 0.3433], ["H", 0.5, 0.3333, 0.3433], ["H", 0.6667, 0.6667, 0.3433], ["H", 0.8333, 0.0, 0.3433], ["H", 0.6667, 0.1667, 0.3433], ["H", 0.8333, 0.5, 0.3433], ["H", 0.0, 0.8333, 0.3433], ["H", 0.0, 0.3333, 0.3433], ["Si", 0.0022, 0.5076, 0.0002], ["Si", 0.1646, 0.8376, 0.9996], ["Si", 0.9992, 0.0033, 0.9983], ["Si", 0.1717, 0.3379, 0.0007], ["Si", 0.3324, 0.6719, 0.0003], ["Si", 0.3322, 0.1743, 0.9983], ["Si", 0.4998, 0.5057, 0.9991], ["Si", 0.6641, 0.8375, 0.9991], ["Si", 0.4956, 0.0033, 0.0008], ["Si", 0.667, 0.3378, 0.9998], ["Si", 0.83, 0.6714, 0.0009], ["Si", 0.83, 0.1685, 0.0007], ["C", 0.1668, 0.6721, 0.014], ["C", 0.3304, 0.0053, 0.0132], ["C", 0.1661, 0.1693, 0.0136], ["C", 0.3346, 0.5051, 0.014], ["C", 0.4989, 0.8378, 0.0139], ["C", 0.4998, 0.3383, 0.0128], ["C", 0.6638, 0.6711, 0.0137], ["C", 0.8318, 0.0024, 0.0132], ["C", 0.6647, 0.1697, 0.0137], ["C", 0.8337, 0.5037, 0.0139], ["C", 0.9989, 0.8372, 0.0134], ["C", 0.0004, 0.3371, 0.0128], ["Si", 0.1666, 0.6677, 0.0554], ["Si", 0.3324, 0.001, 0.055], ["Si", 0.1667, 0.1668, 0.055], ["Si", 0.3339, 0.5008, 0.0553], ["Si", 0.4999, 0.834, 0.0553], ["Si", 0.4997, 0.3342, 0.0548], ["Si", 0.6659, 0.6674, 0.0552], ["Si", 0.8331, 0.0, 0.055], ["Si", 0.6663, 0.1671, 0.0554], ["Si", 0.8335, 0.5006, 0.0553], ["Si", 0.0, 0.8343, 0.055], ["Si", 0.0001, 0.3339, 0.0551], ["C", 0.1667, 0.5, 0.069], ["C", 0.3333, 0.8333, 0.069], ["C", 0.1667, 1.0, 0.069], ["C", 0.3333, 0.3333, 0.069], ["C", 0.5, 0.6667, 0.069], ["C", 0.5, 0.1667, 0.069], ["C", 0.6667, 0.5, 0.069], ["C", 0.8333, 0.8333, 0.069], ["C", 0.6667, 1.0, 0.069], ["C", 0.8333, 0.3333, 0.069], ["C", 0.0, 0.6667, 0.069], ["C", 0.0, 0.1667, 0.069], ["Si", 0.1667, 0.5, 0.1106], ["Si", 0.3333, 0.8333, 0.1106], ["Si", 0.1667, 1.0, 0.1106], ["Si", 0.3333, 0.3333, 0.1106], ["Si", 0.5, 0.6667, 0.1106], ["Si", 0.5, 0.1667, 0.1106], ["Si", 0.6667, 0.5, 0.1106], ["Si", 0.8333, 0.8333, 0.1106], ["Si", 0.6667, 1.0, 0.1106], ["Si", 0.8333, 0.3333, 0.1106], ["Si", 0.0, 0.6667, 0.1106], ["Si", 0.0, 0.1667, 0.1106], ["C", 0.1667, 0.6667, 0.1244], ["C", 0.3333, 0.0, 0.1244], ["C", 0.1667, 0.1667, 0.1244], ["C", 0.3333, 0.5, 0.1244], ["C", 0.5, 0.8333, 0.1244], ["C", 0.5, 0.3333, 0.1244], ["C", 0.6667, 0.6667, 0.1244], ["C", 0.8333, 0.0, 0.1244], ["C", 0.6667, 0.1667, 0.1244], ["C", 0.8333, 0.5, 0.1244], ["C", 0.0, 0.8333, 0.1244], ["C", 0.0, 0.3333, 0.1244], ["Si", 0.1667, 0.6667, 0.1659], ["Si", 0.3333, 0.0, 0.1659], ["Si", 0.1667, 0.1667, 0.1659], ["Si", 0.3333, 0.5, 0.1659], ["Si", 0.5, 0.8333, 0.1659], ["Si", 0.5, 0.3333, 0.1659], ["Si", 0.6667, 0.6667, 0.1659], ["Si", 0.8333, 0.0, 0.1659], ["Si", 0.6667, 0.1667, 0.1659], ["Si", 0.8333, 0.5, 0.1659], ["Si", 0.0, 0.8333, 0.1659], ["Si", 0.0, 0.3333, 0.1659], ["C", 1.0, 0.5, 0.1796], ["C", 0.1667, 0.8333, 0.1796], ["C", 0.0, 0.0, 0.1796], ["C", 0.1667, 0.3333, 0.1796], ["C", 0.3333, 0.6667, 0.1796], ["C", 0.3333, 0.1667, 0.1796], ["C", 0.5, 0.5, 0.1796], ["C", 0.6667, 0.8333, 0.1796], ["C", 0.5, 1.0, 0.1796], ["C", 0.6667, 0.3333, 0.1796], ["C", 0.8333, 0.6667, 0.1796], ["C", 0.8333, 0.1667, 0.1796], ["Si", 1.0, 0.5, 0.2212], ["Si", 0.1667, 0.8333, 0.2212], ["Si", 0.0, 0.0, 0.2212], ["Si", 0.1667, 0.3333, 0.2212], ["Si", 0.3333, 0.6667, 0.2212], ["Si", 0.3333, 0.1667, 0.2212], ["Si", 0.5, 0.5, 0.2212], ["Si", 0.6667, 0.8333, 0.2212], ["Si", 0.5, 1.0, 0.2212], ["Si", 0.6667, 0.3333, 0.2212], ["Si", 0.8333, 0.6667, 0.2212], ["Si", 0.8333, 0.1667, 0.2212], ["C", 0.1667, 0.6667, 0.235], ["C", 0.3333, 0.0, 0.235], ["C", 0.1667, 0.1667, 0.235], ["C", 0.3333, 0.5, 0.235], ["C", 0.5, 0.8333, 0.235], ["C", 0.5, 0.3333, 0.235], ["C", 0.6667, 0.6667, 0.235], ["C", 0.8333, 0.0, 0.235], ["C", 0.6667, 0.1667, 0.235], ["C", 0.8333, 0.5, 0.235], ["C", 0.0, 0.8333, 0.235], ["C", 0.0, 0.3333, 0.235], ["H", 0.1667, 0.6667, 0.2585], ["H", 0.3333, 0.0, 0.2585], ["H", 0.1667, 0.1667, 0.2585], ["H", 0.3333, 0.5, 0.2585], ["H", 0.5, 0.8333, 0.2585], ["H", 0.5, 0.3333, 0.2585], ["H", 0.6667, 0.6667, 0.2585], ["H", 0.8333, 0.0, 0.2585], ["H", 0.6667, 0.1667, 0.2585], ["H", 0.8333, 0.5, 0.2585], ["H", 0.0, 0.8333, 0.2585], ["H", 0.0, 0.3333, 0.2585], ["Mg", 0.5134, 0.8429, 0.6631], ["Mg", 0.6137, 0.9156, 0.7682], ["Mg", 0.0047, 0.181, 0.9479], ["O", 0.9682, 0.6486, 0.6904], ["Mg", 0.4088, 0.9099, 0.8822], ["O", 0.8368, 0.3515, 0.6852], ["Mg", 0.7736, 0.7216, 0.7561], ["Mg", 0.7488, 0.5198, 0.8786], ["Mg", 0.0552, 0.7783, 0.7299], ["Y", 0.7552, 0.222, 0.8473], ["O", 0.999, 0.0133, 0.9629], ["O", 0.7006, 0.1862, 0.9019], ["Y", 0.1836, 0.6832, 0.6771], ["O", 0.4151, 0.1964, 0.8064], ["O", 0.0145, 0.5228, 0.9635], ["O", 0.1813, 0.231, 0.8836], ["Mg", 0.6757, 0.1799, 0.663], ["O", 0.0222, 0.3329, 0.9211], ["O", 0.8531, 0.554, 0.9156], ["O", 0.825, 0.1672, 0.9638], ["O", 0.5506, 0.7282, 0.8465], ["O", 0.655, 0.8276, 0.6357], ["O", 0.3319, 0.156, 0.6378], ["O", 0.8734, 0.0895, 0.8607], ["Mg", 0.6045, 0.3618, 0.8149], ["O", 0.0235, 0.1771, 0.7085], ["Mg", 0.03, 0.2839, 0.8824], ["O", 0.9966, 0.3945, 0.8529], ["Mg", 0.0715, 0.609, 0.8472], ["O", 0.6406, 0.3378, 0.8564], ["O", 0.5582, 0.065, 0.7535], ["O", 0.4897, 0.6521, 0.6847], ["O", 0.3322, 0.1798, 0.9621], ["Mg", 0.0734, 0.1267, 0.8481], ["Mg", 0.5345, 0.0408, 0.7111], ["O", 0.5523, 0.4075, 0.9074], ["Mg", 0.4864, 0.6731, 0.9416], ["O", 0.8192, 0.0654, 0.7685], ["Mg", 0.8511, 0.5009, 0.6577], ["O", 0.235, 0.1231, 0.7591], ["Y", 0.8405, 0.3581, 0.9323], ["Mg", 0.4971, 0.3084, 0.6573], ["O", 0.6747, 0.341, 0.6369], ["Mg", 0.5395, 0.2285, 0.8918], ["O", 0.2037, 0.7101, 0.7368], ["O", 0.555, 0.0021, 0.8491], ["O", 0.1862, 0.4892, 0.6925], ["Mg", 0.3374, 0.5102, 0.6597], ["O", 0.0739, 0.9719, 0.827], ["O", 0.9869, 0.0113, 0.6371], ["Mg", 0.0647, 0.3892, 0.8134], ["Mg", 0.2724, 0.02, 0.8247], ["Mg", 0.2459, 0.7183, 0.7786], ["O", 0.6369, 0.788, 0.7404], ["Mg", 0.4203, 0.8265, 0.8258], ["O", 0.33, 0.6688, 0.9645], ["Mg", 0.8079, 0.9592, 0.7186], ["O", 0.3368, 0.675, 0.6383], ["O", 0.1763, 0.8374, 0.6391], ["O", 0.8717, 0.609, 0.7499], ["O", 0.797, 0.8013, 0.7973], ["O", 0.3061, 0.8969, 0.8002], ["Mg", 0.9071, 0.7815, 0.8285], ["O", 0.1781, 0.3448, 0.6381], ["Mg", 0.4037, 0.6514, 0.8779], ["Mg", 0.1324, 0.0783, 0.7215], ["O", 0.8226, 0.6688, 0.9654], ["O", 0.4513, 0.75, 0.7881], ["Mg", 0.0964, 0.3669, 0.7318], ["O", 0.5109, 0.1787, 0.6858], ["Mg", 0.6576, 0.6784, 0.6624], ["O", 0.4862, 0.0049, 0.9646], ["O", 0.7664, 0.3216, 0.8015], ["O", 0.8319, 0.1651, 0.6369], ["Mg", 0.6692, 0.5064, 0.9429], ["O", 0.6759, 0.3448, 0.9639], ["O", 0.5088, 0.0058, 0.6377], ["O", 0.1213, 0.2459, 0.8088], ["O", 0.8198, 0.6561, 0.6385], ["O", 0.958, 0.9048, 0.7411], ["O", 0.9033, 0.6364, 0.8512], ["Y", 0.331, 0.3283, 0.9224], ["Y", 0.9984, 0.8514, 0.6663], ["Mg", 0.7632, 0.211, 0.7657], ["O", 0.6918, 0.0238, 0.6881], ["Mg", 0.9874, 0.6885, 0.9449], ["O", 0.1819, 0.3411, 0.9645], ["Mg", 0.6739, 0.9166, 0.8649], ["O", 0.2803, 0.7301, 0.8605], ["O", 0.5038, 0.5133, 0.9625], ["Mg", 0.9146, 0.5031, 0.7796], ["Y", 0.0041, 0.3017, 0.6707], ["O", 0.8131, 0.8448, 0.6842], ["O", 0.3862, 0.8631, 0.6905], ["Y", 0.9863, 0.0221, 0.7828], ["O", 0.0162, 0.5065, 0.6381], ["Mg", 0.3419, 0.0107, 0.6665], ["Mg", 0.3892, 0.0656, 0.7724], ["Y", 0.6378, 0.0053, 0.935], ["Mg", 0.5814, 0.6803, 0.8072], ["O", 0.6496, 0.8381, 0.9629], ["Mg", 0.1795, 0.5035, 0.9424], ["O", 0.3392, 0.5346, 0.9133], ["Y", 0.4026, 0.6599, 0.7274], ["O", 0.9322, 0.3779, 0.7485], ["O", 0.1728, 0.9525, 0.6969], ["O", 0.5369, 0.8373, 0.9022], ["O", 0.5025, 0.4892, 0.6396], ["O", 0.1625, 0.8385, 0.9631], ["O", 0.0905, 0.5753, 0.8033], ["Mg", 0.8809, 0.4793, 0.7191], ["O", 0.2849, 0.4527, 0.7502], ["Mg", 0.8084, 0.9877, 0.6575], ["Mg", 0.3222, 0.0091, 0.9448], ["Y", 0.3314, 0.3318, 0.7833], ["O", 0.553, 0.4948, 0.7957], ["O", 0.3778, 0.0441, 0.904]]}, "structure_after_r2scan": {"lattice_angstrom": [[9.228, 5.328, 0.0], [-9.228, 5.328, 0.0], [0.0, 0.0, 45.541]], "sites_fractional": [["Si", 0.0052, 0.4985, 0.6021], ["Si", 0.1693, 0.8309, 0.6026], ["Si", 0.9981, 0.0009, 0.6018], ["Si", 0.1685, 0.3311, 0.6021], ["Si", 0.3338, 0.6661, 0.6019], ["Si", 0.33, 0.1594, 0.6024], ["Si", 0.4999, 0.4935, 0.6022], ["Si", 0.6631, 0.8291, 0.6], ["Si", 0.5008, 0.9984, 0.6021], ["Si", 0.6683, 0.3311, 0.601], ["Si", 0.8311, 0.662, 0.602], ["Si", 0.8329, 0.1641, 0.6009], ["C", 0.1678, 0.6653, 0.588], ["C", 0.3332, 0.9964, 0.5881], ["C", 0.1666, 0.1645, 0.5882], ["C", 0.3353, 0.4989, 0.5886], ["C", 0.4986, 0.8317, 0.5875], ["C", 0.499, 0.3285, 0.5883], ["C", 0.6654, 0.662, 0.5881], ["C", 0.8312, 0.9971, 0.5873], ["C", 0.667, 0.165, 0.5878], ["C", 0.836, 0.4985, 0.5884], ["C", 1.0, 0.8315, 0.5896], ["C", 0.0013, 0.3309, 0.5882], ["Si", 0.167, 0.6667, 0.5466], ["Si", 0.3332, 0.9992, 0.5467], ["Si", 0.1667, 0.1663, 0.5467], ["Si", 0.3339, 0.4999, 0.5468], ["Si", 0.4992, 0.8331, 0.5463], ["Si", 0.4994, 0.3323, 0.5467], ["Si", 0.6662, 0.6654, 0.5465], ["Si", 0.833, 0.9997, 0.5462], ["Si", 0.6665, 0.1662, 0.5464], ["Si", 0.8341, 0.4999, 0.5466], ["Si", 0.0001, 0.833, 0.5471], ["Si", 0.0003, 0.333, 0.5466], ["C", 0.1667, 0.5, 0.5328], ["C", 0.3333, 0.8333, 0.5328], ["C", 0.1667, 1.0, 0.5328], ["C", 0.3333, 0.3333, 0.5328], ["C", 0.5, 0.6667, 0.5328], ["C", 0.5, 0.1667, 0.5328], ["C", 0.6667, 0.5, 0.5328], ["C", 0.8333, 0.8333, 0.5328], ["C", 0.6667, 1.0, 0.5328], ["C", 0.8333, 0.3333, 0.5328], ["C", 0.0, 0.6667, 0.5328], ["C", 0.0, 0.1667, 0.5328], ["Si", 0.1667, 0.5, 0.4912], ["Si", 0.3333, 0.8333, 0.4912], ["Si", 0.1667, 1.0, 0.4912], ["Si", 0.3333, 0.3333, 0.4912], ["Si", 0.5, 0.6667, 0.4912], ["Si", 0.5, 0.1667, 0.4912], ["Si", 0.6667, 0.5, 0.4912], ["Si", 0.8333, 0.8333, 0.4912], ["Si", 0.6667, 1.0, 0.4912], ["Si", 0.8333, 0.3333, 0.4912], ["Si", 0.0, 0.6667, 0.4912], ["Si", 0.0, 0.1667, 0.4912], ["C", 0.1667, 0.6667, 0.4773], ["C", 0.3333, 0.0, 0.4773], ["C", 0.1667, 0.1667, 0.4773], ["C", 0.3333, 0.5, 0.4773], ["C", 0.5, 0.8333, 0.4773], ["C", 0.5, 0.3333, 0.4773], ["C", 0.6667, 0.6667, 0.4773], ["C", 0.8333, 0.0, 0.4773], ["C", 0.6667, 0.1667, 0.4773], ["C", 0.8333, 0.5, 0.4773], ["C", 0.0, 0.8333, 0.4773], ["C", 0.0, 0.3333, 0.4773], ["Si", 0.1667, 0.6667, 0.4359], ["Si", 0.3333, 0.0, 0.4359], ["Si", 0.1667, 0.1667, 0.4359], ["Si", 0.3333, 0.5, 0.4359], ["Si", 0.5, 0.8333, 0.4359], ["Si", 0.5, 0.3333, 0.4359], ["Si", 0.6667, 0.6667, 0.4359], ["Si", 0.8333, 0.0, 0.4359], ["Si", 0.6667, 0.1667, 0.4359], ["Si", 0.8333, 0.5, 0.4359], ["Si", 0.0, 0.8333, 0.4359], ["Si", 0.0, 0.3333, 0.4359], ["C", 1.0, 0.5, 0.4222], ["C", 0.1667, 0.8333, 0.4222], ["C", 0.0, 0.0, 0.4222], ["C", 0.1667, 0.3333, 0.4222], ["C", 0.3333, 0.6667, 0.4222], ["C", 0.3333, 0.1667, 0.4222], ["C", 0.5, 0.5, 0.4222], ["C", 0.6667, 0.8333, 0.4222], ["C", 0.5, 1.0, 0.4222], ["C", 0.6667, 0.3333, 0.4222], ["C", 0.8333, 0.6667, 0.4222], ["C", 0.8333, 0.1667, 0.4222], ["Si", 1.0, 0.5, 0.3806], ["Si", 0.1667, 0.8333, 0.3806], ["Si", 0.0, 0.0, 0.3806], ["Si", 0.1667, 0.3333, 0.3806], ["Si", 0.3333, 0.6667, 0.3806], ["Si", 0.3333, 0.1667, 0.3806], ["Si", 0.5, 0.5, 0.3806], ["Si", 0.6667, 0.8333, 0.3806], ["Si", 0.5, 1.0, 0.3806], ["Si", 0.6667, 0.3333, 0.3806], ["Si", 0.8333, 0.6667, 0.3806], ["Si", 0.8333, 0.1667, 0.3806], ["C", 0.1667, 0.6667, 0.3668], ["C", 0.3333, 0.0, 0.3668], ["C", 0.1667, 0.1667, 0.3668], ["C", 0.3333, 0.5, 0.3668], ["C", 0.5, 0.8333, 0.3668], ["C", 0.5, 0.3333, 0.3668], ["C", 0.6667, 0.6667, 0.3668], ["C", 0.8333, 0.0, 0.3668], ["C", 0.6667, 0.1667, 0.3668], ["C", 0.8333, 0.5, 0.3668], ["C", 0.0, 0.8333, 0.3668], ["C", 0.0, 0.3333, 0.3668], ["H", 0.1667, 0.6667, 0.3433], ["H", 0.3333, 0.0, 0.3433], ["H", 0.1667, 0.1667, 0.3433], ["H", 0.3333, 0.5, 0.3433], ["H", 0.5, 0.8333, 0.3433], ["H", 0.5, 0.3333, 0.3433], ["H", 0.6667, 0.6667, 0.3433], ["H", 0.8333, 0.0, 0.3433], ["H", 0.6667, 0.1667, 0.3433], ["H", 0.8333, 0.5, 0.3433], ["H", 0.0, 0.8333, 0.3433], ["H", 0.0, 0.3333, 0.3433], ["Si", 0.0024, 0.5052, 0.0003], ["Si", 0.1645, 0.8348, 0.9996], ["Si", 0.9993, 0.0011, 0.9985], ["Si", 0.1721, 0.3356, 0.0009], ["Si", 0.3328, 0.6699, 0.0002], ["Si", 0.3326, 0.171, 0.9985], ["Si", 0.5004, 0.5032, 0.9993], ["Si", 0.6646, 0.8352, 0.9995], ["Si", 0.4965, 0.001, 0.0011], ["Si", 0.6676, 0.3358, 1.0], ["Si", 0.8305, 0.6693, 0.0008], ["Si", 0.8302, 0.1664, 0.0008], ["C", 0.1671, 0.67, 0.014], ["C", 0.3308, 0.0027, 0.0133], ["C", 0.1667, 0.1673, 0.0137], ["C", 0.3351, 0.5034, 0.0139], ["C", 0.499, 0.8356, 0.014], ["C", 0.5001, 0.3359, 0.0129], ["C", 0.6646, 0.6691, 0.0138], ["C", 0.8322, 0.0008, 0.0134], ["C", 0.6652, 0.168, 0.0138], ["C", 0.8342, 0.5022, 0.0139], ["C", 0.9991, 0.8353, 0.0135], ["C", 0.0008, 0.3352, 0.0128], ["Si", 0.1666, 0.6674, 0.0553], ["Si", 0.3323, 0.0004, 0.055], ["Si", 0.1668, 0.1663, 0.055], ["Si", 0.334, 0.5006, 0.0553], ["Si", 0.4998, 0.8335, 0.0553], ["Si", 0.4997, 0.3338, 0.0548], ["Si", 0.6659, 0.667, 0.0552], ["Si", 0.833, 0.9997, 0.055], ["Si", 0.6664, 0.1668, 0.0553], ["Si", 0.8336, 0.5004, 0.0552], ["Si", 1.0, 0.8339, 0.055], ["Si", 0.0001, 0.3335, 0.055], ["C", 0.1667, 0.5, 0.069], ["C", 0.3333, 0.8333, 0.069], ["C", 0.1667, 1.0, 0.069], ["C", 0.3333, 0.3333, 0.069], ["C", 0.5, 0.6667, 0.069], ["C", 0.5, 0.1667, 0.069], ["C", 0.6667, 0.5, 0.069], ["C", 0.8333, 0.8333, 0.069], ["C", 0.6667, 1.0, 0.069], ["C", 0.8333, 0.3333, 0.069], ["C", 0.0, 0.6667, 0.069], ["C", 0.0, 0.1667, 0.069], ["Si", 0.1667, 0.5, 0.1106], ["Si", 0.3333, 0.8333, 0.1106], ["Si", 0.1667, 1.0, 0.1106], ["Si", 0.3333, 0.3333, 0.1106], ["Si", 0.5, 0.6667, 0.1106], ["Si", 0.5, 0.1667, 0.1106], ["Si", 0.6667, 0.5, 0.1106], ["Si", 0.8333, 0.8333, 0.1106], ["Si", 0.6667, 1.0, 0.1106], ["Si", 0.8333, 0.3333, 0.1106], ["Si", 0.0, 0.6667, 0.1106], ["Si", 0.0, 0.1667, 0.1106], ["C", 0.1667, 0.6667, 0.1244], ["C", 0.3333, 0.0, 0.1244], ["C", 0.1667, 0.1667, 0.1244], ["C", 0.3333, 0.5, 0.1244], ["C", 0.5, 0.8333, 0.1244], ["C", 0.5, 0.3333, 0.1244], ["C", 0.6667, 0.6667, 0.1244], ["C", 0.8333, 0.0, 0.1244], ["C", 0.6667, 0.1667, 0.1244], ["C", 0.8333, 0.5, 0.1244], ["C", 0.0, 0.8333, 0.1244], ["C", 0.0, 0.3333, 0.1244], ["Si", 0.1667, 0.6667, 0.1659], ["Si", 0.3333, 0.0, 0.1659], ["Si", 0.1667, 0.1667, 0.1659], ["Si", 0.3333, 0.5, 0.1659], ["Si", 0.5, 0.8333, 0.1659], ["Si", 0.5, 0.3333, 0.1659], ["Si", 0.6667, 0.6667, 0.1659], ["Si", 0.8333, 0.0, 0.1659], ["Si", 0.6667, 0.1667, 0.1659], ["Si", 0.8333, 0.5, 0.1659], ["Si", 0.0, 0.8333, 0.1659], ["Si", 0.0, 0.3333, 0.1659], ["C", 1.0, 0.5, 0.1796], ["C", 0.1667, 0.8333, 0.1796], ["C", 0.0, 0.0, 0.1796], ["C", 0.1667, 0.3333, 0.1796], ["C", 0.3333, 0.6667, 0.1796], ["C", 0.3333, 0.1667, 0.1796], ["C", 0.5, 0.5, 0.1796], ["C", 0.6667, 0.8333, 0.1796], ["C", 0.5, 1.0, 0.1796], ["C", 0.6667, 0.3333, 0.1796], ["C", 0.8333, 0.6667, 0.1796], ["C", 0.8333, 0.1667, 0.1796], ["Si", 1.0, 0.5, 0.2212], ["Si", 0.1667, 0.8333, 0.2212], ["Si", 0.0, 0.0, 0.2212], ["Si", 0.1667, 0.3333, 0.2212], ["Si", 0.3333, 0.6667, 0.2212], ["Si", 0.3333, 0.1667, 0.2212], ["Si", 0.5, 0.5, 0.2212], ["Si", 0.6667, 0.8333, 0.2212], ["Si", 0.5, 1.0, 0.2212], ["Si", 0.6667, 0.3333, 0.2212], ["Si", 0.8333, 0.6667, 0.2212], ["Si", 0.8333, 0.1667, 0.2212], ["C", 0.1667, 0.6667, 0.235], ["C", 0.3333, 0.0, 0.235], ["C", 0.1667, 0.1667, 0.235], ["C", 0.3333, 0.5, 0.235], ["C", 0.5, 0.8333, 0.235], ["C", 0.5, 0.3333, 0.235], ["C", 0.6667, 0.6667, 0.235], ["C", 0.8333, 0.0, 0.235], ["C", 0.6667, 0.1667, 0.235], ["C", 0.8333, 0.5, 0.235], ["C", 0.0, 0.8333, 0.235], ["C", 0.0, 0.3333, 0.235], ["H", 0.1667, 0.6667, 0.2585], ["H", 0.3333, 0.0, 0.2585], ["H", 0.1667, 0.1667, 0.2585], ["H", 0.3333, 0.5, 0.2585], ["H", 0.5, 0.8333, 0.2585], ["H", 0.5, 0.3333, 0.2585], ["H", 0.6667, 0.6667, 0.2585], ["H", 0.8333, 0.0, 0.2585], ["H", 0.6667, 0.1667, 0.2585], ["H", 0.8333, 0.5, 0.2585], ["H", 0.0, 0.8333, 0.2585], ["H", 0.0, 0.3333, 0.2585], ["Mg", 0.511, 0.8345, 0.6627], ["Mg", 0.6138, 0.8936, 0.7696], ["Mg", 0.0055, 0.1776, 0.9481], ["O", 0.968, 0.6385, 0.691], ["Mg", 0.4168, 0.889, 0.8829], ["O", 0.8375, 0.3418, 0.6855], ["Mg", 0.7717, 0.7048, 0.7567], ["Mg", 0.7445, 0.5073, 0.8777], ["Mg", 0.0552, 0.7641, 0.7301], ["Y", 0.7558, 0.2027, 0.8501], ["O", 0.9986, 0.01, 0.9631], ["O", 0.7032, 0.1786, 0.902], ["Y", 0.1809, 0.6727, 0.6758], ["O", 0.4139, 0.1761, 0.8063], ["O", 0.014, 0.5181, 0.9635], ["O", 0.1853, 0.2185, 0.8851], ["Mg", 0.6744, 0.1714, 0.6632], ["O", 0.0233, 0.3295, 0.9211], ["O", 0.8537, 0.5498, 0.915], ["O", 0.8255, 0.1643, 0.9638], ["O", 0.5941, 0.6949, 0.8528], ["O", 0.6544, 0.822, 0.6359], ["O", 0.3306, 0.1502, 0.6381], ["O", 0.8778, 0.0731, 0.863], ["Mg", 0.6048, 0.3393, 0.8152], ["O", 0.0253, 0.1653, 0.7084], ["Mg", 0.0381, 0.2756, 0.8833], ["O", 0.9954, 0.375, 0.8532], ["Mg", 0.0753, 0.589, 0.8468], ["O", 0.6379, 0.3187, 0.8568], ["O", 0.5556, 0.0441, 0.7541], ["O", 0.489, 0.6413, 0.6843], ["O", 0.3328, 0.1727, 0.9621], ["Mg", 0.0758, 0.1128, 0.8497], ["Mg", 0.5317, 0.0271, 0.7113], ["O", 0.5516, 0.3932, 0.9082], ["Mg", 0.4884, 0.67, 0.9417], ["O", 0.819, 0.0459, 0.768], ["Mg", 0.849, 0.4917, 0.6582], ["O", 0.2324, 0.1072, 0.7597], ["Y", 0.8407, 0.3542, 0.9325], ["Mg", 0.4955, 0.3002, 0.6576], ["O", 0.673, 0.334, 0.6374], ["Mg", 0.5369, 0.2142, 0.8926], ["O", 0.2049, 0.696, 0.7379], ["O", 0.5638, 0.9764, 0.8496], ["O", 0.1858, 0.4799, 0.6927], ["Mg", 0.337, 0.5026, 0.6588], ["O", 0.0693, 0.9541, 0.8285], ["O", 0.985, 0.0048, 0.6375], ["Mg", 0.0428, 0.3577, 0.8125], ["Mg", 0.2658, 0.0027, 0.8243], ["Mg", 0.2465, 0.6955, 0.7794], ["O", 0.6312, 0.768, 0.7408], ["Mg", 0.4148, 0.823, 0.8254], ["O", 0.3309, 0.6655, 0.9644], ["Mg", 0.8037, 0.9428, 0.7196], ["O", 0.3359, 0.6686, 0.6381], ["O", 0.175, 0.831, 0.6391], ["O", 0.8705, 0.5917, 0.7507], ["O", 0.7968, 0.785, 0.7978], ["O", 0.2982, 0.8773, 0.8001], ["Mg", 0.8979, 0.7652, 0.831], ["O", 0.176, 0.3393, 0.6379], ["Mg", 0.4211, 0.6343, 0.878], ["Mg", 0.1295, 0.0626, 0.7221], ["O", 0.8233, 0.6648, 0.9653], ["O", 0.4583, 0.7356, 0.7925], ["Mg", 0.0972, 0.3515, 0.7322], ["O", 0.509, 0.1694, 0.6864], ["Mg", 0.6572, 0.6712, 0.6619], ["O", 0.4886, 0.002, 0.9649], ["O", 0.7749, 0.3003, 0.8027], ["O", 0.8295, 0.158, 0.6372], ["Mg", 0.6705, 0.5023, 0.9428], ["O", 0.6776, 0.3423, 0.9641], ["O", 0.5067, 0.9996, 0.638], ["O", 0.1193, 0.2283, 0.8094], ["O", 0.8198, 0.65, 0.6387], ["O", 0.9564, 0.8879, 0.7416], ["O", 0.9056, 0.6165, 0.8504], ["Y", 0.3336, 0.3222, 0.9243], ["Y", 0.9976, 0.8437, 0.6663], ["Mg", 0.7627, 0.1914, 0.7658], ["O", 0.6887, 0.013, 0.6885], ["Mg", 0.9875, 0.6842, 0.9448], ["O", 0.1828, 0.3373, 0.9647], ["Mg", 0.6842, 0.8939, 0.8667], ["O", 0.2921, 0.7103, 0.86], ["O", 0.505, 0.509, 0.9626], ["Mg", 0.9156, 0.4869, 0.7801], ["Y", 0.0042, 0.2915, 0.6708], ["O", 0.8116, 0.835, 0.6846], ["O", 0.3829, 0.8502, 0.6905], ["Y", 0.9856, 0.004, 0.7837], ["O", 0.0143, 0.5009, 0.6382], ["Mg", 0.3408, 0.0017, 0.6662], ["Mg", 0.3847, 0.0454, 0.7721], ["Y", 0.6388, 0.9994, 0.9356], ["Mg", 0.5861, 0.66, 0.8105], ["O", 0.6504, 0.8348, 0.9634], ["Mg", 0.1815, 0.4991, 0.9425], ["O", 0.3411, 0.5259, 0.9139], ["Y", 0.3983, 0.6445, 0.7261], ["O", 0.9322, 0.361, 0.749], ["O", 0.1721, 0.9401, 0.6972], ["O", 0.5438, 0.8231, 0.9034], ["O", 0.5012, 0.4828, 0.6392], ["O", 0.1619, 0.8342, 0.9632], ["O", 0.0916, 0.5528, 0.8034], ["Mg", 0.8856, 0.4669, 0.7197], ["O", 0.2858, 0.4397, 0.7507], ["Mg", 0.8068, 0.9793, 0.6582], ["Mg", 0.3237, 0.001, 0.945], ["Y", 0.3307, 0.3166, 0.7837], ["O", 0.5529, 0.4745, 0.7966], ["O", 0.3839, 0.0229, 0.9043]]}, "definitions": "The barrier for holes is the channel's valence edge less the insulator's, and that for electrons is the insulator's conduction edge less the channel's. By our own rule, the glass's valence edge passes over one filled level for every 20 anions, which in oxides usually puts it 0.2 to 0.7 eV under the highest, and with nitrogen can put it further. Its conduction edge passes over up to as many empty levels that are spread over fewer than ten atoms.", "run_times": ["r²SCAN and HSE06 on the channel's crystal (8 atoms): 8 s on 16 vCPUs (Intel Xeon).", "melt, quench and vibrations of the glass with PET-MAD, 6 runs (126 atoms): 1,035 to 3,420 s each on 4 vCPUs (AMD EPYC, Intel Xeon).", "r²SCAN relaxation of the glass in the DFT code, 6 runs (126 atoms): 81 to 481 s each on 16 vCPUs (AMD EPYC, Intel Xeon).", "levels of the glass in the DFT code, once with HSE06 and twice with dielectric-dependent PBE0, 6 runs (126 atoms): 301 to 694 s each on 16 vCPUs (AMD EPYC, Intel Xeon).", "melt and quench of the insulator on the channel with PET-MAD, 10 runs (285 atoms): 640 to 1,549 s each on 16 vCPUs (AMD EPYC, Intel Xeon).", "r²SCAN relaxation of the stack in the DFT code, 10 runs (381 atoms): 188 to 906 s each on 16 vCPUs (Intel Xeon)."]}